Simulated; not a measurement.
{"formula": "SrMg2Bi2", "space_group": "I4/mmm", "property": "band gap", "method": {"name": "HSE06, without phonons or spin–orbit coupling, but for the values that name the coupling", "program": "dft", "known_error": "In our tests on 27 semiconductors to which it gave under 1 eV, HSE06 missed the measured gap by 0.2 eV on average."}, "notes": ["HSE06's band edges were sought on its k-mesh, at points where the ground state's bands lie at or near their edges, and where its own levels pointed to a narrower gap. So a place that symmetry doesn't fix is usually taken from those bands, and is only rough.", "The change that spin–orbit coupling makes to the gap is from HSE06 made self-consistent with it.", "The gap with the coupling is the one to compare with measurement.", "In our tests on 16 gaps under 4 eV, HSE06 with the coupling was 0.2 eV narrower than measured on average, and it can be 1 eV narrower in an ionic crystal.", "Coordinates of k are in the reciprocal axes of the conventional cell.", "The remaining notes are on the crystal's structure and ground state.", "The ground state's two gaps alone don't show whether spin–orbit coupling has inverted the bands."], "caution": "Some of these results are doubtful; see the notes after them.", "structure": {"cell": {"a": 4.539, "c": 14.862}, "sites": [["Sr", "2a", 0, 0, 0], ["Mg", "4d", 0, 0.5, 0.25], ["Bi", "4e", 0, 0, 0.3759]], "relaxed_in": "r²SCAN+rVV10", "starting_structure": "a calculated one from the Open Quantum Materials Database"}, "values": {"band_gap_eV": 0.45, "gap_type": "indirect", "valence_top_at": "near k = (0.11, 0.11, 0)", "conduction_bottom_at": "zone-boundary point k = (0.5, 0.5, 0)", "least_direct_gap_eV": 0.59, "least_direct_gap_at": "Γ", "band_gap_with_spin_orbit_eV": 0.16, "least_direct_gap_with_spin_orbit_eV": 0.24}, "ground_state": {"method": "r²SCAN+rVV10", "program": "dft", "energy_above_hull_meV_per_atom": 95, "band_gap_eV": 0.39, "band_gap_with_spin_orbit_eV": 0.13, "magnetic_order": "none"}, "notes_on_the_results": {"notes": ["In so narrow a gap the coupling may have inverted the bands, which this calculation doesn't check.", "The remaining notes are on the crystal's structure and ground state.", "The crystal lies 95 meV per atom above another structure of this formula, one from the Materials Project in space group P-3m1."]}, "run_times": {"this_property": ["HSE06 single point with band energies (5 atoms, 147 k-points, bands at 7 k-points): 14 s on 16 vCPUs (AMD EPYC).", "HSE06+SOC single point with band energies, 3 runs (5 atoms, 147 k-points): from 73 s (bands at 2 k-points) to 1.8 min (bands at 3 k-points) on 16 vCPUs (AMD EPYC), summing to 4.7 min.", "Together these used 79 vCPU-minutes."]}}